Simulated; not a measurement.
{"formula": "Sc6Bi3As2Te", "space_group": "C2/m", "property": "orbital make-up of the electronic states", "method": {"name": "r²SCAN, with Löwdin's projections of the states", "program": "our DFT code", "known_error": "In our tests on 61 crystals, our DFT code and VASP agreed within 0.05 eV on a centre and 1 point on a share nine times in ten, but another choice of orbitals often changes a share by 10 to 60% of itself, and typically moves a centre by 0.1 eV, or by 0.3 for an early metal's d and 0.7 for a metal's p."}, "notes": ["Our DFT code projects the states on free atoms' orbitals, made orthogonal by Löwdin's method, and our own script averages over energy, so counts and shares are approximate.", "A shell's centre is the mean energy of the middle 80% of its filled states, over all its element's atoms, and its marks are the means around their 10% and 90% points. Its count includes its share of the bonds, so a formally empty shell has one too.", "Energies are from the Fermi level, and states are counted down to −17 eV. A shell may have gaps between its marks, so its centre is a mean and needn't be a level. Weight in a distant band can pull a mark far out, and the centre too.", "Densities of states are of both spins, and are converged to about 5%, except beside narrow peaks and in dips. Those at the Fermi level are averaged over about 0.1 eV, so beside a steep edge they take in its tail.", "The rest of the states lies in shells that aren't named, such as most elements' outer s, or in no orbital, as between the atoms. Most metals' empty p shells aren't projected on, so their neighbours' counts and shares take in part of that weight.", "The d shell of Sc is wide enough to take in part of the neighbours' states, so its weight in the filled states and at the Fermi level can be too high.", "These states are calculated without spin–orbit coupling, which would split Bi 6p and Te 5p."], "structure": {"cell": {"a": 17.952, "b": 4.086, "c": 8.255, "beta": 103.74}, "sites": [["Sc", "4i", 0.1719, 0, 0.6064], ["Sc", "4i", 0.1742, 0, 0.0692], ["Sc", "4i", 0.4888, 0, 0.2417], ["Bi", "2a", 0, 0, 0], ["Bi", "4i", 0.3385, 0, 0.6679], ["As", "4i", 0.3314, 0, 0.1651], ["Te", "2c", 0, 0, 0.5]], "relaxed_in": "r²SCAN", "starting_structure": "a calculated one from the Alexandria database"}, "values": {"filled_shells": {"Sc 3d": {"electrons_per_atom": 1.8, "centre_eV": -2.57, "lower_mark_eV": null, "upper_mark_eV": -0.7}, "Bi 6s": {"electrons_per_atom": 1.7, "centre_eV": -11.16, "lower_mark_eV": -11.8, "upper_mark_eV": -10.1}, "Bi 6p": {"electrons_per_atom": 4.0, "centre_eV": -2.62, "lower_mark_eV": -4.5, "upper_mark_eV": -1.2}, "As 4s": {"electrons_per_atom": 1.6, "centre_eV": -11.28, "lower_mark_eV": -11.7, "upper_mark_eV": -10.5}, "As 4p": {"electrons_per_atom": 4.1, "centre_eV": -3.24, "lower_mark_eV": -4.6, "upper_mark_eV": -2.1}, "Te 5s": {"electrons_per_atom": 1.7, "centre_eV": -12.67, "lower_mark_eV": -13.0, "upper_mark_eV": -11.4}, "Te 5p": {"electrons_per_atom": 4.7, "centre_eV": -4.32, "lower_mark_eV": -5.4, "upper_mark_eV": -2.5}}, "states_at_the_fermi_level_per_eV_per_atom": 0.28, "mean_states_per_eV_per_atom_in_ranges_from_the_fermi_level": {"−1.5 to 0 eV": 0.27, "−0.3 to 0 eV": 0.21, "0 to 0.3 eV": 0.43, "0 to 1.5 eV": 0.89}, "shares_at_the_fermi_level_percent": {"Sc 3d": 80, "Bi 6p": 9, "As 4p": 3, "Te 5p": 2, "the rest": 6}, "states_at_the_fermi_level_per_eV_per_atom_of_its_element": {"Sc 3d": 0.45, "Bi 6s": 0.002, "Bi 6p": 0.099, "As 4s": 0.002, "As 4p": 0.047, "Te 5s": 0.003, "Te 5p": 0.062}}, "ground_state": {"method": "r²SCAN", "program": "our DFT code", "energy_above_hull_meV_per_atom": 55, "magnetic_order": "none"}, "notes_on_the_results": {"notes": ["Part of Sc 3d lies far down, among the s bands, which pull its lower mark down to −7.1 eV, so that isn't given as a value.", "Within 1.5 eV of the Fermi level the density of states, per eV and atom and averaged over about 0.1 eV, is highest (2.16) at the upper end of that range. Within 1.5 eV of the Fermi level it is lowest (0.16) at −0.50 eV."]}, "run_times": {"this_property": ["Our DFT code, r²SCAN single point with density of states (12 atoms, 405 k-points, 2,312-point k-mesh for the density of states): 1.7 min on 16 vCPUs (AMD EPYC)."]}}